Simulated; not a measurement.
{"formula": "C6H8Cl2N4", "space_group": "C2/c", "property": "electric field gradients and quadrupole couplings", "method": {"name": "r²SCAN+rVV10", "program": "dft", "known_error": "In our tests on 74 crystals, 83 quadrupole couplings of various elements lay typically 10% from the measured ones, and within 25% four times in five, though small ones can be far off."}, "notes": ["The gradients are for atoms at rest. Vzz is the tensor's principal value of largest size. A coupling is the size of eQVzz/h, for the isotope's tabulated quadrupole moment Q (Stone, IAEA, INDC(NDS)-0833, 2021). A site's number counts its element's sites in the structure's order.", "Our tests had no ²H, and no ¹⁴N in a molecule. Where water or a CH₃, NH₃ or NH₄ group turns, a measured coupling is an average, and can be far smaller.", "The remaining notes are on the crystal's structure and ground state.", "In a crystal of molecules, the gap in r²SCAN+rVV10 was typically 35 to 45% narrower than by G₀W₀ in our tests."], "structure": {"cell": {"a": 12.875, "b": 10.919, "c": 6.598, "beta": 111.3}, "sites": [["C", "4e", 0, 0.0682, 0.25], ["C", "4e", 0, 0.2008, 0.25], ["C", "8f", 0.083, 0.2784, 0.2341], ["C", "8f", 0.0919, 0.0095, 0.7944], ["H", "8f", 0.0921, 0.4759, 0.2462], ["H", "8f", 0.099, 0.2077, 0.7917], ["H", "8f", 0.1623, 0.2579, 0.2199], ["H", "8f", 0.1794, 0.0104, 0.3357], ["N", "8f", 0.0493, 0.3932, 0.2382], ["N", "8f", 0.0554, 0.1248, 0.7777], ["Cl", "8f", 0.1747, 0.3676, 0.7942]], "relaxed_in": "r²SCAN+rVV10", "starting_structure": "a measured one from the Crystallography Open Database"}, "values": {"sites": {"C1": {"Vzz_1e21_V_per_m2": 1.0, "asymmetry": 0.14}, "C2": {"Vzz_1e21_V_per_m2": 0.89, "asymmetry": 0.4}, "C3": {"Vzz_1e21_V_per_m2": -2.77, "asymmetry": 0.39}, "C4": {"Vzz_1e21_V_per_m2": -2.87, "asymmetry": 0.37}, "H1": {"Vzz_1e21_V_per_m2": 2.29, "asymmetry": 0.22, "isotope": "2H", "quadrupole_coupling_size_MHz": 0.158, "highest_NQR_line_MHz": 0.128}, "H2": {"Vzz_1e21_V_per_m2": 2.24, "asymmetry": 0.21, "isotope": "2H", "quadrupole_coupling_size_MHz": 0.155, "highest_NQR_line_MHz": 0.124}, "H3": {"Vzz_1e21_V_per_m2": 2.71, "asymmetry": 0.08, "isotope": "2H", "quadrupole_coupling_size_MHz": 0.187, "highest_NQR_line_MHz": 0.144}, "H4": {"Vzz_1e21_V_per_m2": 2.76, "asymmetry": 0.08, "isotope": "2H", "quadrupole_coupling_size_MHz": 0.191, "highest_NQR_line_MHz": 0.147}, "N1": {"Vzz_1e21_V_per_m2": 6.98, "asymmetry": 0.6, "isotope": "14N", "quadrupole_coupling_size_MHz": 3.45, "highest_NQR_line_MHz": 3.11}, "N2": {"Vzz_1e21_V_per_m2": 7.04, "asymmetry": 0.6, "isotope": "14N", "quadrupole_coupling_size_MHz": 3.48, "highest_NQR_line_MHz": 3.13}, "Cl": {"Vzz_1e21_V_per_m2": 4.12, "asymmetry": 0.77, "Vzz_axis": "along b", "isotope": "35Cl", "quadrupole_coupling_size_MHz": 8.15, "highest_NQR_line_MHz": 4.45}}}, "ground_state": {"method": "r²SCAN+rVV10", "program": "dft", "energy_above_hull_meV_per_atom": 251, "magnetic_order": "none"}, "notes_on_the_results": {"notes": ["By Löwdin's projections, Cl's p orbital along the axis of Vzz holds 1.82 electrons, and the two across it 1.94 each on average. These counts move charge from anions to cations, so they compare only between sites with like neighbours, and to about 0.03 electron. In our tests an imbalance of under 0.2 electron followed the gradient poorly.", "The remaining notes are on the crystal's structure and ground state.", "Its volume ends 5% smaller than in the measured structure from which it began. The calculation leaves out thermal and zero-point expansion.", "Another structure of this formula, a measured one (COD 2005472) in space group C2/m, made of separate Cl and C₆H₈N₄ groups whose atoms are bonded differently, lies 67 meV per atom below the crystal."]}, "run_times": {"this_property": ["r²SCAN+rVV10 single point with electric field gradients (40 atoms, 96 k-points): 15 s on 16 vCPUs (Intel Xeon).", "r²SCAN+rVV10 single point (40 atoms, 96 k-points): 23 s on 16 vCPUs (Intel Xeon).", "Together these used 10 vCPU-minutes."]}}